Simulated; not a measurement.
{"material": "amorphous SiO₂/largely crystalline HfO₂ with an oxide layer of 75% Ba and 25% Ti", "family": "dipole layers between amorphous silica and largely crystalline hafnia", "design": {"dopant": "Ba", "codopant": "Ti", "share": 25}, "added_cations_1e14_per_cm2": {"Ba": 5.44, "Ti": 1.81}, "method": "Learned potentials made this structure. NEP89 quenched the two films, and PET-MAD relaxed them, and then, with every mass set to 25 u, melted the middle of the stack at 5000 K, held it at 3200 K for 4.5 ps, cooled it to 1400 K in 9 ps and then to 100 K, and relaxed it. r²SCAN at 500 eV (PAW, Γ point, dipole correction) then relaxed it for up to 12 steps, towards 0.12 eV/Å. Atoms tagged 0 stayed where the potentials put them, and those tagged 2 moved as one body. The undoped stacks' and crystalline oxides' values were calculated beforehand in the DFT code, with the same PAW files. A threshold shift is the vacuum step of a blank, which is the same stack with a layer of HfO₂, less this stack's.", "check_against_measurements": "This method missed its check: for six elements, differences between mean shifts were 0.32 V off, where 0.25 was allowed and predicting no change gives 0.44. That supports a large change's direction, and not its size. The other quantities are unchecked. No measured shift was compared for Ba. Measured with Ti alone, in other stacks: about +0.25 V for 1 nm of its oxide (Maeng et al., Applied Physics Letters 96, 082905, 2010).", "limits": "There is no silicon channel, gate metal or fixed charge, and the layer was put at the interface by hand. The potentials have no explicit long-range electrostatics. PET-MAD's energies favour large dipoles more than r²SCAN's do, so it probably exaggerates differences between layers. The slab's free faces can set its gap. The melt's height is fixed by an assumed volume for each oxide, which the added thickness mostly repeats.", "note": "This is one small glass. Its step scatters from glass to glass by 0.6 to 1.2 V, depending on the layer, so only the mean of many is a prediction. A state's shares are as the DFT code divides it among the atoms, and another division would give other shares.", "zero_of_the_shifts": "The blank only adds HfO₂ to HfO₂, which should shift nothing, yet its vacuum step lies 0.26 ± 0.05 V from that of the stack with no layer, for an unknown cause. So the zero of these shifts is unsure by about that much, and those from the blank were mostly more negative than the measured ones.", "threshold_shift_of_all_cells_V": {"mean": -1.033, "standard_error": 0.081, "cells": 127, "mean_from_the_stack_with_no_layer": -0.768}, "r2SCAN": {"vacuum_step_hafnia_less_silica_eV": -1.002, "slab_gap_eV": 3.268, "highest_filled_state_shares": {"O": 0.95, "Si": 0.04, "Hf": 0.0, "Ba": 0.01, "Ti": 0.0}, "lowest_empty_state_shares": {"O": 0.19, "Si": 0.0, "Hf": 0.04, "Ba": 0.0, "Ti": 0.77}, "threshold_shift_V": -0.7, "largest_force_left_eV_per_angstrom": 0.2, "dopants": {"Ba": {"effective_coordination_number": 4.89, "oxygen_bond_angstrom": 2.645, "share_of_its_oxygens_on_Si": 0.54, "share_of_its_oxygens_on_Hf": 0.43}, "Ti": {"effective_coordination_number": 4.76, "oxygen_bond_angstrom": 1.907, "share_of_its_oxygens_on_Si": 0.0, "share_of_its_oxygens_on_Hf": 0.9}}, "Si_O_Si_bridges": 45, "oxygens_on_one_Si": 6, "O_O_bonds": 0}, "structure_from_the_learned_potentials": {"cell_angstrom": [10.5, 10.5, 29.0], "elements": "O O O O O Si Si Si Si O Si Si O O O O O O O O Si Si O O Si Si O O O O Si O O Si Si O O Si O O Si Si Si Si O Si O O O O O O Si Si O O O Si O O O O O Si O O O O O Si O O Hf O Hf Hf Hf Hf O O O O O O O O O O O Hf O O O O O O O O O O O O O O Hf Hf Hf O O O O O Hf Hf Hf O O O O O Hf Hf Hf Hf Hf Hf O Hf O Hf Hf O O O O O Hf Hf O O Hf O O O Ba O Ba Ba Ba O O O O O Ti O O O O Ba Ti Ba", "tags": "011010011110010011100101011000111100001111111011100001110000000000111001221111211121211221222121121212211212212121211212122122221122111121222112111111111111111111", "positions_angstrom": [[1.5, 6.109, 8.384], [0.422, 1.196, 11.568], [1.504, 3.476, 10.716], [9.453, 1.032, 5.057], [9.299, 9.63, 11.632], [4.208, 8.184, 6.062], [9.647, 2.476, 5.852], [9.658, 8.087, 11.36], [1.78, 1.918, 11.07], [3.975, 9.521, 10.508], [6.714, 4.272, 9.194], [3.072, 6.487, 8.251], [7.533, 4.379, 7.753], [0.279, 7.778, 12.492], [8.498, 3.562, 5.439], [2.8, 2.696, 7.376], [2.224, 1.295, 9.664], [1.554, 5.797, 11.512], [5.581, 7.592, 11.333], [9.347, 2.106, 7.415], [7.524, 4.675, 6.167], [1.664, 6.931, 12.707], [7.769, 8.031, 7.496], [3.022, 1.704, 12.157], [6.704, 9.218, 7.526], [0.026, 6.644, 8.758], [8.26, 7.316, 11.642], [3.265, 4.152, 5.292], [8.193, 6.123, 5.782], [9.105, 8.671, 5.256], [0.417, 4.721, 10.974], [5.196, 3.865, 9.279], [9.242, 0.652, 9.556], [6.826, 1.924, 11.071], [9.963, 10.041, 5.568], [0.976, 9.902, 5.049], [5.645, 8.907, 6.341], [2.952, 1.328, 8.241], [6.158, 0.616, 10.452], [5.704, 2.437, 12.18], [6.858, 6.513, 11.379], [4.053, 7.956, 10.923], [9.446, 0.646, 11.158], [4.338, 2.175, 13.126], [10.117, 5.3, 9.628], [2.338, 2.895, 5.82], [8.195, 1.448, 11.852], [3.637, 6.878, 9.746], [6.958, 5.73, 9.955], [3.351, 7.867, 7.415], [0.69, 3.065, 5.687], [9.98, 10.101, 7.191], [4.397, 5.188, 5.93], [5.087, 10.284, 9.6], [5.896, 9.082, 8.907], [3.872, 3.58, 13.702], [5.934, 4.643, 5.727], [2.359, 10.478, 5.664], [3.961, 5.355, 7.498], [3.424, 9.337, 5.242], [2.252, 0.192, 7.296], [2.692, 1.472, 5.07], [4.458, 0.77, 8.504], [8.807, 7.499, 6.389], [10.143, 7.243, 7.252], [4.354, 6.725, 5.315], [10.251, 7.846, 9.848], [9.894, 4.373, 12.083], [7.435, 3.09, 10.138], [9.003, 0.622, 7.972], [7.481, 0.161, 7.542], [3.035, 7.72, 12.162], [3.865, 4.993, 23.522], [5.015, 3.242, 23.947], [8.248, 8.447, 19.79], [5.797, 1.349, 16.097], [8.234, 5.123, 19.901], [0.061, 10.189, 18.389], [10.265, 3.251, 23.951], [1.623, 4.624, 18.051], [6.705, 6.661, 20.193], [4.338, 5.278, 18.664], [2.573, 3.249, 23.898], [9.446, 8.546, 18.14], [5.336, 4.993, 22.133], [6.67, 3.234, 20.287], [1.934, 6.746, 20.143], [5.335, 8.495, 22.13], [10.262, 10.25, 23.946], [9.046, 1.362, 15.944], [7.82, 10.249, 23.896], [7.862, 8.498, 21.939], [5.336, 1.496, 22.128], [4.648, 2.891, 16.83], [2.57, 10.246, 23.893], [9.188, 10.278, 20.015], [6.819, 8.542, 18.231], [2.614, 1.501, 21.938], [3.875, 3.045, 19.761], [2.613, 8.5, 21.934], [8.482, 5.736, 15.624], [5.012, 10.245, 23.943], [5.01, 6.743, 23.946], [9.184, 3.216, 19.964], [5.707, 6.763, 18.287], [1.201, 10.251, 22.42], [2.593, 1.488, 19.845], [7.864, 4.997, 21.941], [10.261, 6.748, 23.947], [6.926, 4.878, 18.14], [7.818, 6.752, 23.896], [9.265, 6.766, 20.2], [6.454, 3.245, 22.421], [7.962, 1.463, 19.79], [1.204, 3.252, 22.422], [7.407, 0.252, 15.518], [9.444, 5.029, 18.205], [7.865, 1.501, 21.94], [6.642, 10.224, 20.246], [7.822, 3.249, 23.898], [2.647, 4.882, 19.725], [3.863, 8.494, 23.519], [9.113, 8.498, 23.524], [5.456, 3.385, 18.604], [6.45, 6.745, 22.422], [9.116, 4.998, 23.525], [2.569, 6.75, 23.889], [3.868, 1.495, 23.522], [3.911, 10.498, 19.601], [0.092, 3.224, 18.468], [6.452, 10.246, 22.421], [0.085, 8.5, 22.134], [1.378, 3.263, 20.287], [9.924, 3.316, 16.499], [6.388, 1.461, 18.328], [4.424, 8.164, 18.964], [9.117, 1.5, 23.525], [2.65, 8.637, 19.751], [0.086, 1.504, 22.135], [2.614, 4.995, 21.936], [1.199, 6.749, 22.418], [1.391, 10.273, 20.288], [4.683, 1.147, 14.322], [0.084, 4.999, 22.132], [1.776, 1.225, 15.18], [1.872, 6.478, 14.211], [0.396, 6.854, 16.928], [7.134, 8.112, 15.142], [3.627, 5.155, 15.65], [1.41, 1.561, 18.219], [9.998, 1.746, 14.352], [10.46, 10.465, 16.378], [1.648, 8.87, 18.098], [4.972, 10.26, 16.975], [8.358, 4.423, 16.748], [5.484, 6.763, 16.357], [9.24, 1.46, 18.144], [7.379, 2.887, 16.042], [6.481, 5.57, 12.599], [4.103, 4.71, 11.299], [5.47, 9.905, 18.685], [8.137, 3.8, 13.468]]}, "structure_after_r2SCAN": {"cell_angstrom": [10.5, 10.5, 29.0], "elements": "O O O O O Si Si Si Si O Si Si O O O O O O O O Si Si O O Si Si O O O O Si O O Si Si O O Si O O Si Si Si Si O Si O O O O O O Si Si O O O Si O O O O O Si O O O O O Si O O Hf O Hf Hf Hf Hf O O O O O O O O O O O Hf O O O O O O O O O O O O O O Hf Hf Hf O O O O O Hf Hf Hf O O O O O Hf Hf Hf Hf Hf Hf O Hf O Hf Hf O O O O O Hf Hf O O Hf O O O Ba O Ba Ba Ba O O O O O Ti O O O O Ba Ti Ba", "tags": "011010011110010011100101011000111100001111111011100001110000000000111001221111211121211221222121121212211212212121211212122122221122111121222112111111111111111111", "positions_angstrom": [[1.5, 6.109, 8.384], [0.382, 1.256, 11.564], [1.401, 3.503, 10.548], [9.453, 1.032, 5.057], [9.389, 9.664, 11.666], [4.208, 8.184, 6.062], [9.647, 2.476, 5.852], [9.684, 8.121, 11.312], [1.71, 1.979, 10.965], [3.974, 9.496, 10.517], [6.688, 4.253, 9.18], [3.072, 6.487, 8.251], [7.533, 4.379, 7.753], [0.317, 7.844, 12.469], [8.498, 3.562, 5.439], [2.8, 2.696, 7.376], [2.132, 1.265, 9.603], [1.514, 5.806, 11.409], [5.566, 7.538, 11.347], [9.347, 2.106, 7.415], [7.524, 4.675, 6.167], [1.64, 6.862, 12.647], [7.769, 8.031, 7.496], [2.95, 1.77, 12.001], [6.704, 9.218, 7.526], [0.039, 6.675, 8.749], [8.28, 7.364, 11.507], [3.265, 4.152, 5.292], [8.193, 6.123, 5.782], [9.105, 8.671, 5.256], [0.352, 4.737, 10.912], [5.171, 3.83, 9.247], [9.244, 0.636, 9.55], [6.76, 1.9, 11.035], [9.963, 10.041, 5.568], [0.976, 9.902, 5.049], [5.645, 8.907, 6.341], [2.952, 1.328, 8.241], [6.179, 0.56, 10.4], [5.632, 2.349, 12.143], [6.891, 6.506, 11.373], [4.052, 7.928, 10.927], [9.408, 0.678, 11.152], [4.218, 2.088, 13.058], [10.044, 5.356, 9.595], [2.338, 2.895, 5.82], [8.133, 1.433, 11.801], [3.629, 6.864, 9.748], [6.905, 5.7, 9.958], [3.351, 7.867, 7.415], [0.69, 3.065, 5.687], [9.98, 10.101, 7.191], [4.397, 5.188, 5.93], [5.073, 10.251, 9.586], [5.872, 9.047, 8.888], [3.901, 3.532, 13.622], [5.934, 4.643, 5.727], [2.359, 10.478, 5.664], [3.961, 5.355, 7.498], [3.424, 9.337, 5.242], [2.252, 0.192, 7.296], [2.692, 1.472, 5.07], [4.458, 0.77, 8.504], [8.807, 7.499, 6.389], [10.143, 7.243, 7.252], [4.354, 6.725, 5.315], [10.321, 7.9, 9.824], [9.886, 4.384, 12.072], [7.396, 3.073, 10.123], [9.003, 0.622, 7.972], [7.481, 0.161, 7.542], [3.011, 7.7, 12.164], [3.169, 4.367, 23.403], [4.319, 2.616, 23.828], [7.578, 7.858, 19.664], [5.303, 0.857, 15.98], [7.57, 4.498, 19.804], [-0.579, 9.597, 18.231], [9.569, 2.626, 23.832], [0.987, 3.99, 17.942], [6.037, 6.043, 20.098], [3.678, 4.677, 18.608], [1.877, 2.624, 23.778], [8.769, 7.969, 17.996], [4.639, 4.367, 22.014], [6.013, 2.632, 20.195], [1.278, 6.133, 19.992], [4.638, 7.869, 22.011], [9.565, 9.625, 23.827], [8.556, 0.823, 15.768], [7.123, 9.623, 23.777], [7.165, 7.873, 21.82], [4.64, 0.87, 22.009], [4.119, 2.367, 16.72], [1.874, 9.62, 23.774], [8.537, 9.683, 19.876], [6.17, 7.907, 18.095], [1.918, 0.876, 21.819], [3.195, 2.418, 19.642], [1.916, 7.874, 21.815], [7.935, 5.255, 15.649], [4.316, 9.619, 23.824], [4.314, 6.117, 23.826], [8.526, 2.574, 19.854], [5.042, 6.142, 18.206], [0.504, 9.625, 22.301], [1.916, 0.86, 19.736], [7.167, 4.371, 21.822], [9.565, 6.122, 23.828], [6.283, 4.274, 18.052], [7.122, 6.126, 23.777], [8.592, 6.169, 20.048], [5.758, 2.62, 22.302], [7.321, 0.859, 19.658], [0.507, 2.626, 22.303], [6.896, -0.266, 15.421], [8.805, 4.383, 18.141], [7.169, 0.875, 21.821], [5.968, 9.6, 20.095], [7.126, 2.623, 23.779], [1.979, 4.249, 19.625], [3.167, 7.868, 23.4], [8.417, 7.872, 23.405], [4.798, 2.79, 18.531], [5.753, 6.119, 22.303], [8.42, 4.372, 23.406], [1.873, 6.124, 23.77], [3.172, 0.869, 23.403], [3.239, 9.903, 19.41], [-0.552, 2.586, 18.35], [5.755, 9.621, 22.302], [-0.612, 7.874, 22.015], [0.692, 2.648, 20.173], [9.3, 2.778, 16.347], [5.798, 0.925, 18.199], [3.766, 7.58, 18.817], [8.421, 0.874, 23.406], [1.994, 8.031, 19.632], [-0.61, 0.878, 22.015], [1.918, 4.369, 21.817], [0.502, 6.123, 22.299], [0.722, 9.639, 20.172], [4.373, 0.908, 14.12], [-0.612, 4.373, 22.013], [0.911, -0.315, 14.199], [1.757, 6.376, 14.133], [-0.258, 6.231, 16.992], [6.523, 7.613, 15.255], [2.934, 4.529, 15.67], [0.733, 0.929, 18.148], [9.512, 1.103, 14.127], [9.862, 9.822, 16.182], [0.995, 8.256, 17.983], [4.461, 9.685, 16.784], [7.708, 3.858, 16.667], [4.824, 6.121, 16.293], [8.609, 0.86, 17.972], [6.833, 2.366, 15.833], [6.609, 5.584, 12.629], [4.155, 4.695, 11.336], [4.805, 9.285, 18.52], [8.146, 3.621, 13.474]]}, "run_times": ["melt and quench of 2 cells with the learned potential PET-MAD, 64 runs (162 atoms): 2,388 to 5,431 s each on 4 vCPUs (AMD EPYC, Intel Xeon).", "r²SCAN relaxation, 127 runs (162 atoms): 102 to 823 s each on 16 vCPUs (AMD EPYC, Intel Xeon).", "HSE06 single point, 4 runs (162 atoms): 502 to 1,070 s each on 16 vCPUs (AMD EPYC, Intel Xeon)."]}